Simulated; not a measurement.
{"formula": "LaMgH5", "space_group": "Cmcm", "property": "refractive index and optical absorption", "method": {"name": "r²SCAN by independent particles, moved to HSE06's gap, without excitons, local fields, phonons or spin–orbit coupling", "program": "dft", "known_error": "In our tests on 54 crystals with direct gaps over 1.2 eV, it missed the refractive index measured below the gap by 3% on average, while Abbe numbers were about a quarter too high, and absorption near the edge was often only half the measured."}, "notes": ["r²SCAN misplaces the f levels of La, so the transitions from or to them are unreliable.", "The onsets share the error of HSE06's gap. In our tests on 150 semiconductors to which it gave 1 to 4 eV, HSE06 missed the measured gap by 0.3 eV on average, and was up to about 1 eV too narrow in ionic ones.", "Coordinates of k are in the reciprocal axes of the conventional cell.", "The remaining notes are on the crystal's structure and ground state.", "The gap in r²SCAN is typically 20 to 30% too narrow, by our tests."], "structure": {"cell": {"a": 4.414, "b": 12.598, "c": 4.969}, "sites": [["La", "4c", 0, 0.146, 0.25], ["Mg", "4c", 0, 0.4239, 0.25], ["H", "4c", 0, 0.8541, 0.25], ["H", "8e", 0.2366, 0, 0], ["H", "8f", 0, 0.3165, 0.5164]], "relaxed_in": "r²SCAN", "starting_structure": "a calculated one from the Alexandria database"}, "values": {"refractive_index_at_long_wavelengths": 2.42, "electronic_permittivity": 5.85, "refractive_index_at_589_nm": 2.6, "refractive_index_at_589_nm_by_polarisation": {"along a": 2.62, "along b": 2.52, "along c": 2.65}, "birefringence_at_long_wavelengths": 0.103, "birefringence_at_589_nm": 0.131, "abbe_number": null, "onset_of_direct_absorption_at_1_per_μm_eV": 2.94, "onset_above_band_gap_eV": 0.51, "onset_of_direct_absorption_at_10_per_μm_eV": 3.35, "direct_absorption_at_589_nm_per_μm": 0, "efficiency_of_an_ideal_solar_cell_0.5_μm_thick_by_direct_absorption_percent": 5.4}, "ground_state": {"method": "r²SCAN", "program": "dft", "energy_above_hull_meV_per_atom": 19, "magnetic_order": "none"}, "notes_on_the_results": {"notes": ["Every transition is moved up by 0.39 eV, which makes the least direct gap 2.68 eV, as in HSE06. The band gap in HSE06 is 2.43 eV, and without phonons nothing is absorbed between the two.", "The transition across r²SCAN's least direct gap, at a point near k = (0.23, 0, 0), is weak: its Kane energy 2|p|²/m is 0.22 eV, as a mean over polarisations (0.00 along a, 0.00 along b and 0.65 along c). The first transition at that point whose mean Kane energy is 1 eV or more lies 1.65 eV higher.", "Some polarisation reaches 1 per μm at 2.76 eV, and at 3.16 eV all of them do, a spread of 0.40 eV. By axis, it is first reached at 2.95 eV along a, 3.16 eV along b and 2.76 eV along c.", "Up to 10 eV, the mean ε₂, smoothed by 0.1 eV, has a peak of 11 at 4.7 eV.", "The mean index rises by 0.1719 from 656 to 486 nm, for an Abbe number of 9.3, which doesn't count, since the crystal absorbs at or near those wavelengths.", "Sunlight (AM1.5G) offers 7.1 mA/cm² above the band gap of 2.43 eV, of which a film 500 nm thick on a mirror, with no reflection at its front, absorbs 2.8 by direct transitions. With only the radiative loss of a perfect absorber with that gap, a film's efficiency would be 5.4%."]}, "run_times": {"this_property": ["HSE06 single point with band energies (14 atoms, 72 k-points, bands at 10 k-points): 11 s on 16 vCPUs (Intel Xeon 6975P-C).", "r²SCAN single point with independent-particle optics (14 atoms, 144 k-points, 85 bands, k·p interpolation between the k-points): 38 s on 4 vCPUs (Intel Xeon).", "r²SCAN single point with independent-particle optics (14 atoms, 144 k-points, 1 k-point for the optics, 43 empty bands): 11 s on 4 vCPUs (Intel Xeon).", "Together these used 6.2 vCPU-minutes."]}}